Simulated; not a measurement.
{"formula": "Cs2I4O11", "space_group": "P2_1/c", "property": "point defect", "of": {"defect": "Na on Cs's site", "site": ["Cs", "4e", 0.1247, 0.2459, 0.0606]}, "method": {"name": "r²SCAN supercell at one k-point, searched from several starting structures in PBEsol, relaxed in VASP, given its energies by single points in our DFT code, corrected for its size, and set against HSE06's band edges", "program": "VASP 6.6.1 for the supercells' structures, with our DFT code for their energies, our DFT code for the band edges and the permittivity, and pydefect 0.10.1 for the correction", "known_error": "This sort of defect wasn't checked systematically, but donors' levels deeper than 0.1 eV were 0.4 eV from measured ones on average, and anion vacancies' 0.6 eV; formation energies were 0.5 eV off for Schottky and Frenkel pairs, nearly all in halides, and a like calculation of neutral oxygen vacancies was 0.8 eV off. All those tests but the oxygen vacancies' had VASP's energies for the supercells, and not our DFT code's. The cells weren't relaxed again in our DFT code, which would usually change the energies only slightly. A capture's relaxation and emission peak are more sensitive to that."}, "notes": ["The remaining notes are on the crystal's structure and ground state.", "The gap in r²SCAN is typically 20 to 30% too narrow, by our tests."], "values": {"host_band_gap_eV": 4.33, "stable_charges": [4, 0, -2], "transition_levels": [{"charges": "+4/0", "above_valence_band_eV": null, "below_conduction_band_eV": null}, {"charges": "0/-2", "above_valence_band_eV": 2.99, "below_conduction_band_eV": 1.34}], "formation_energy_with_fermi_level_at_valence_band_top_eV": {"+4": null, "+3": null, "0": 0.83, "-1": 4.16, "-2": 6.8}, "formation_energy_with_fermi_level_in_mid_gap_eV": 0.83, "growth_for_these_energies": {"chemical_potentials_from_elements_at_0_K_eV": {"Na": -3.82, "Cs": -4.14}, "in_equilibrium_with": ["solid CsIO₃ from the Materials Project", "solid NaIO₃ from the Materials Project"]}, "unpaired_electrons": {"+4": null, "0": 0, "-2": 0}, "capture_of_a_carrier": {"charge_before": -2, "captures": "hole", "zero_phonon_line_eV": 2.64, "relaxation_energy_eV": 1.18, "mean_phonon_energy_meV": 40, "huang_rhys_factor": null, "classical_barrier_to_nonradiative_capture_eV": 0.46, "emission_peak_if_radiative_eV": 1.47, "emission_width_at_300_K_eV": 0.63}}, "structure": {"cell": {"a": 12.818, "b": 7.474, "c": 16.241, "beta": 121.85}, "sites": [["Cs", "4e", 0.1247, 0.2459, 0.0606], ["Cs", "4e", 0.37, 0.2474, 0.4288], ["I", "4e", 0.009, 0.5166, 0.2343], ["I", "4e", 0.2324, 0.7207, 0.731], ["I", "4e", 0.27, 0.7232, 0.4953], ["I", "4e", 0.4929, 0.037, 0.738], ["O", "4e", 0.0613, 0.7455, 0.7202], ["O", "4e", 0.0776, 0.5317, 0.8936], ["O", "4e", 0.1074, 0.1147, 0.2501], ["O", "4e", 0.1583, 0.6781, 0.6033], ["O", "4e", 0.1635, 0.548, 0.4208], ["O", "4e", 0.2371, 0.5387, 0.2347], ["O", "4e", 0.3286, 0.7066, 0.9201], ["O", "4e", 0.3867, 0.1142, 0.2433], ["O", "4e", 0.3975, 0.0349, 0.6078], ["O", "4e", 0.3979, 0.5791, 0.5774], ["O", "4e", 0.4109, 0.7452, 0.7521]], "relaxed_in": "r²SCAN", "starting_structure": "a measured one from the Crystallography Open Database"}, "ground_state": {"method": "r²SCAN", "program": "our DFT code", "energy_above_hull_meV_per_atom": 0, "magnetic_order": "none"}, "notes_on_the_results": {"notes": ["Charges from +4 to −2 were calculated, in a supercell of 136 atoms whose images lie 14.8 Å apart. There, at one mean-value k-point, away from Γ, VASP relaxed 27 defect structures with PBEsol, and then, with r²SCAN, the best at each charge that the defect held. A relaxation stops, often at its first step in the second functional, once it is predicted to gain under 4 meV more in the first or 8 meV in the second, and that gain is counted. One that runs out of steps may have up to 50 meV left. The size correction (after Kumagai and Oba) uses a static permittivity of 9 to 34 by axis. Of two sites it is on the one that is lowest at a charge of 0, by 0.01 eV in PBEsol. Its other charges were started only there, and on another site its levels may differ.", "Aligned by the mean electrostatic potential, HSE06's valence-band top lies 0.59 eV below r²SCAN's, and its conduction-band bottom 0.26 eV above r²SCAN's, whose gap is 3.48 eV with the supercell's settings. These values leave out spin–orbit coupling, which narrows the ground state's gap by 0.07 eV. Unless it is said below, a deep level stays put while those edges move, so its depth changes by that edge's shift.", "The formation energies and levels are from single points in our DFT code with r²SCAN, at the same k-point, on the structures that VASP relaxed: the perfect cell's and the defect's at charges of +4, +3, +2, +1, 0, −1 and −2, and also as the trapped hole distorts it. The elements' energies are our DFT code's too, as the chemical potentials are. The structures, the spins, the orbitals that decide which states count and the relaxation that follows a capture are VASP's. So are r²SCAN's own gap and band edges above, and the energy by which the perfect crystal traps a carrier, which therefore compares only roughly with the energies here.", "The level (0/−2) takes more than one electron at once (negative U), and there the charge −1 lies 0.34 eV higher.", "At a charge of 0, it has 5 O at 2.36 to 2.65 Å, where Cs had 10 O at 3.21 to 3.87 Å (of which 6 O are now 3.88 to 5.12 Å away), and lies 1.5 Å off the site. At a charge of −2, it has 4 O at 2.30 to 2.96 Å, where Cs had 10 O at 3.21 to 3.87 Å (of which 6 O are now 3.69 to 5.18 Å away), and lies 1.2 Å off the site, and one O atom has moved 1.1 Å towards the defect's site. At a charge of +4, with two unpaired electrons and 99% of the atoms' spin on two O, it has 7 O at 2.32 to 3.74 Å, where Cs had 10 O at 3.21 to 3.87 Å (of which 3 O are now 4.11 to 5.39 Å away), and lies 1.4 Å off the site, and one O atom has moved 2.3 Å towards the defect's site, and two O have formed a bond of 1.22 Å.", "By these energies the crystal can't form from I₂ and O₂ at 1000 K and 1 bar (−1.06 eV for I and −1.10 eV for O), so the growth that needs the least of those gases is taken, whether or not it is the best.", "At a charge of −2 the defect can capture a hole from the valence-band top, which frees 2.64 eV. The atoms then move, by 11.3 amu^½ Å in mass-weighted distance, and give 1.18 eV to phonons, so the emission peaks at 1.47 eV. Of that relaxation, 0.27 eV is the correction for the cell's size, mostly for the ions' polarisation beyond it. The motion and its forces are only those within the cell. By the forces that set off that motion, the phonons' mean energy is 40 meV, and so the Huang–Rhys factor is 29. That makes the band 0.51 eV wide at half its height in the cold, and 0.63 eV at 300 K. The two states' parabolas cross 0.46 eV up, which is the classical barrier to capture without light. Any error in HSE06's gap passes into these energies. This capture is at the level (−1/−2), 2.64 eV above the valence-band top and 1.69 eV below the conduction-band bottom. That isn't among the levels above, since the state at a charge of −1 misses being stable by 0.34 eV where it comes nearest. In that state, with one unpaired electron and 49% of the atoms' spin on one I, it has 6 O at 2.36 to 3.75 Å, where Cs had 10 O at 3.21 to 3.87 Å (of which 4 O are now 4.11 to 5.15 Å away), and lies 1.2 Å off the site. Stiff modes rule the phonons' mean energy, and far softer ones the atoms' motion, so that Huang–Rhys factor can't be trusted. The hole is taken from its band's edge, though by this method it first traps itself in this crystal, by 0.73 eV, which would lower the zero-phonon line by as much. In our tests in GaN, this method's emission peaks were 0.15 to 0.9 eV too low.", "Where this defect's charge is +4 or +3, an atom has left its site, or a carrier lies some way off, so the defect has no clear centre. The size correction's point charge is then put at whichever of several places, among the defect's parts, makes the correction largest. One point charge describes so extended a defect only roughly, so those energies and their levels are less sure.", "With the Fermi level at the valence-band top, the formation energy is −0.08 eV at a charge of +2 and 0.08 eV at +1. By these runs those charges are never stable.", "With the Fermi level near enough to the valence-band top, or less than 0.93 eV below the conduction-band bottom, its energy may be below zero, and if so it would form until it had pushed the Fermi level back.", "By this method, but for the move of the valence-band top to HSE06's, the last hole at a charge of +4 is bound hardly more deeply, if at all, than one that traps itself in the perfect crystal, which gains 0.73 eV with its self-interaction avoided. So it may belong or pass to the host, and that charge may not be stable. By this method, the last electron at a charge of −2 is bound hardly more deeply, if at all, than one that traps itself in the perfect crystal, which gains 1.68 eV with its self-interaction avoided. So it may belong or pass to the host, and that charge may not be stable. Each charge's spin was chosen at a k-point that splits degenerate levels, and in PBEsol unless another came close there, so a higher one may be the true one. An electron that might trap itself beside it wasn't sought. This Na has its usual valence at a charge of 0, so at −2 the last electrons may be trapped on the host's atoms beside it. Only the nearest neighbours are listed, so longer bonds may be left out. HSE06 often makes so wide a gap too narrow, by a few tenths of an eV or, in the widest, by over 2 eV, so levels may lie further from one edge or both than is given, and one just inside the true gap may be missed. The edges' error also passes into the formation energies of charged states, and of those with a shallow or localised carrier.", "At one or more charges, the potentials at the distant atoms, on which the correction for the supercell's size is aligned, disagree among themselves. So that correction is unusually uncertain there, and the values that it's likeliest to spoil aren't given.", "With two or more holes, this defect may have a lower structure than the search found, since the atoms around it can then bond or move in more ways than were tried. So the values that this is likeliest to change aren't given, and the others are for the structures that were found."]}, "run_times": {"this_property": ["Our DFT code, r²SCAN single point (68 atoms, 12 k-points): 31 s on 16 vCPUs (Intel Xeon).", "Our DFT code, HSE06 single point with band energies (68 atoms, 4 k-points, bands at 2 k-points): 6.9 min on 32 vCPUs (Intel Xeon).", "Our DFT code, r²SCAN single point with band energies (68 atoms, 16 k-points, bands at 4 k-points): 35 s on 16 vCPUs (Intel Xeon).", "Our DFT code, r²SCAN DFPT Γ-point phonons, permittivity and Born charges with their ground state (68 atoms, 12 k-points, further k-points of its own for the field's response): 17 min on 16 vCPUs (Intel Xeon).", "pydefect, finite-size charge corrections, 43 runs: 2 to 12 s each on 4 vCPUs, summing to 2.5 min.", "Our DFT code, r²SCAN single point, 7 runs (136 atoms, 1 k-point): from 92 s to 5.1 min (spin-polarised, charged cell) on 4 vCPUs (Intel Xeon), summing to 18 min.", "Our DFT code, r²SCAN single point, 2 runs (136 atoms, 1 k-point, spin-polarised, charged cell): 62 s to 1.7 min each on 16 vCPUs (Intel Xeon).", "Our DFT code, r²SCAN single point with band energies (68 atoms, 16 k-points, bands at 12 k-points): 4.8 min on 4 vCPUs (Intel Xeon).", "Its runs, timed or not, include those on the perfect crystal, and any on an element, but not those behind its hull of competing phases."]}}